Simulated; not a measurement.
{"formula": "Ba2InSbO", "space_group": "P2_1/m", "property": "effective masses", "method": {"name": "r²SCAN+rVV10 without spin–orbit coupling or phonons, as the bare bands' conductivity masses, averaged over each edge's carriers at 300 K", "program": "The DFT code and BoltzTraP2 26.3.1", "known_error": "In our tests against HSE06 with spin–orbit coupling, r²SCAN's mean masses were 8% off for the electrons of 12 semiconductors and 13% off for the holes of nine, which were mostly too light."}, "notes": ["A carrier's mass is the harmonic mean over directions.", "The distance to the next band is the least at one k-point, among the states within 0.1 eV of the edge.", "Coordinates of k are in the reciprocal axes of the conventional cell.", "The remaining notes are on the crystal's structure and ground state.", "The gap of an oxide of Zn, Cd, In or tetravalent Sn in r²SCAN+rVV10 is often half the real one."], "values": {"electron_mass_mₑ": 0.22, "electron_masses_by_direction_mₑ": {"along b": 0.14, "at 23° from [10−1]": 0.17, "along [101]": 0.97}, "electron_density_of_states_mass_mₑ": 0.27, "effective_density_of_conduction_states_at_300_K_per_cm3": 3.5e+18, "conduction_bottom_at": "zone-boundary point k = (0.5, 0, −0.5)", "distance_to_the_next_conduction_band_eV": 0.39, "hole_mass_mₑ": 0.54, "hole_masses_by_direction_mₑ": {"at 14° from the normal to the bc plane": 0.32, "along b": 0.54, "at 14° from c": 1.8}, "hole_density_of_states_mass_mₑ": 1.2, "effective_density_of_valence_states_at_300_K_per_cm3": 3.4e+19, "valence_top_at": "near k = (0.47, 0.1, 0.09)", "distance_to_the_next_valence_band_eV": 0.93}, "structure": {"cell": {"a": 7.034, "b": 4.582, "c": 10.242, "beta": 104.78}, "sites": [["Ba", "2e", 0.1768, 0.25, 0.395], ["Ba", "2e", 0.7092, 0.25, 0.9151], ["In", "2e", 0.6479, 0.25, 0.3285], ["Sb", "2e", 0.1793, 0.25, 0.7939], ["O", "2e", 0.3454, 0.25, 0.212]], "relaxed_in": "r²SCAN+rVV10", "starting_structure": "a calculated one from the Alexandria database"}, "ground_state": {"method": "r²SCAN+rVV10", "program": "dft", "energy_above_hull_meV_per_atom": 45, "magnetic_order": "none"}, "run_times": {"this_property": ["r²SCAN+rVV10 single point with band energies, 6 runs (10 atoms, 72 k-points): from 10 s (bands at 52 k-points) to 33 s (bands at 278 k-points) on 16 vCPUs (AMD EPYC), summing to 2.2 min.", "r²SCAN+rVV10 single point with band energies (10 atoms, 72 k-points, bands at 1 k-point): 13 s on 4 vCPUs (AMD EPYC).", "BoltzTraP2, band interpolation and Boltzmann transport (10 atoms, 3 bands, 826 irreducible k-points): 23 s on 4 vCPUs (Intel Xeon).", "Together these used 38 vCPU-minutes."]}}